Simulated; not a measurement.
{"material": "amorphous SiO₂/largely crystalline HfO₂ with an oxide layer of 75% Lu and 25% Ho", "family": "dipole layers between amorphous silica and largely crystalline hafnia", "design": {"dopant": "Ho", "codopant": "Lu", "share": 75}, "added_cations_1e14_per_cm2": {"Ho": 1.81, "Lu": 5.44}, "method": "Learned potentials made this structure. NEP89 quenched the two films, and PET-MAD relaxed them, and then, with every mass set to 25 u, melted the middle of the stack at 5000 K, held it at 3200 K for 4.5 ps, cooled it to 1400 K in 9 ps and then to 100 K, and relaxed it. r²SCAN in our DFT code at 500 eV (PAW, Γ point, dipole correction) then relaxed it for up to 12 steps, towards 0.12 eV/Å. Atoms tagged 0 stayed where the potentials put them, and those tagged 2 moved as one body. The undoped stacks' and crystalline oxides' values were calculated beforehand in our DFT code, with the same PAW files. A threshold shift is the vacuum step of a blank, which is the same stack with a layer of HfO₂, less this stack's. The learned potential is poor for open 4f shells, so it melted Y in place of Ho, and only the DFT relaxation tells the two apart. There Ho is trivalent, with its 4f electrons held in the core, so their levels are left out of the gap.", "check_against_measurements": "This method missed its check: for six elements, differences between mean shifts were 0.32 V off, where 0.25 was allowed and predicting no change gives 0.44. That supports a large change's direction, and not its size. The other quantities are unchecked. No measured shift was compared for Ho. No measured shift was compared for Lu.", "limits": "There is no silicon channel, gate metal or fixed charge, and the layer was put at the interface by hand. The potentials have no explicit long-range electrostatics. PET-MAD's energies favour large dipoles more than r²SCAN's do, so it probably exaggerates differences between layers. The slab's free faces can set its gap. The melt's height is fixed by an assumed volume for each oxide, which the added thickness mostly repeats.", "note": "This is one small glass. Its step scatters from glass to glass by 0.6 to 1.2 V, depending on the layer, so only the mean of many is a prediction. A state's shares are as our DFT code divides it among the atoms, and another division would give other shares.", "caution": "Some of these results are doubtful; see the notes after them.", "zero_of_the_shifts": "The blank only adds HfO₂ to HfO₂, which should shift nothing, yet its vacuum step lies 0.26 ± 0.05 V from that of the stack with no layer, for an unknown cause. So the zero of these shifts is unsure by about that much, and those from the blank were mostly more negative than the measured ones. This layer's mean shift is negative from the blank and positive from the stack with no layer, so the calculation doesn't show which way it moves a threshold.", "threshold_shift_of_all_cells_V": {"mean": -0.136, "standard_error": 0.077, "cells": 128, "mean_from_the_stack_with_no_layer": 0.129}, "r2SCAN": {"vacuum_step_hafnia_less_silica_eV": -1.355, "slab_gap_eV": 4.153, "highest_filled_state_shares": {"Si": 0.01, "O": 0.91, "Hf": 0.01, "Lu": 0.07, "Ho": 0.01}, "lowest_empty_state_shares": {"Si": 0.0, "O": 0.4, "Hf": 0.6, "Lu": 0.0, "Ho": 0.0}, "threshold_shift_V": -0.667, "largest_force_left_eV_per_angstrom": 0.111, "dopants": {"Ho": {"effective_coordination_number": 5.48, "oxygen_bond_angstrom": 2.279, "share_of_its_oxygens_on_Si": 0.5, "share_of_its_oxygens_on_Hf": 0.5}, "Lu": {"effective_coordination_number": 5.13, "oxygen_bond_angstrom": 2.223, "share_of_its_oxygens_on_Si": 0.4, "share_of_its_oxygens_on_Hf": 0.52}}, "Si_O_Si_bridges": 42, "oxygens_on_one_Si": 12, "O_O_bonds": 0}, "structure_from_the_learned_potentials": {"cell_angstrom": [10.5, 10.5, 29.0], "elements": "Si O Si O Si O Si Si O O O Si O Si O O O Si O O O O Si O Si O O O O Si O O O O O O Si Si Si Si Si O O O O O Si O O O O O O O O O Si O O O Si Si O O O Si O Si O O Si Si O O Hf Hf O O Hf O Hf O O O O Hf Hf O Hf O Hf O O Hf O O O O O Hf O Hf O O O O Hf O O O O Hf O O Hf O O Hf Hf O O Hf O Hf Hf O Hf O O O Hf O O O Hf O O O O O O Hf Hf O O O Lu Ho O Lu O O O Lu Lu O O Ho O Lu O O O Lu", "tags": "01010000111111011111110110011001001011101000011110000010000101001101001012122112212112211222111221112121111122121111221112221212122122122212122211111111111111111111", "positions_angstrom": [[3.743, 9.258, 7.213], [6.567, 4.826, 12.989], [0.996, 9.025, 6.371], [3.484, 1.65, 10.759], [5.669, 6.847, 7.379], [3.729, 0.395, 7.426], [1.188, 6.043, 6.052], [9.689, 3.949, 5.82], [8.515, 8.093, 10.322], [3.85, 7.542, 11.644], [9.168, 4.209, 12.315], [8.692, 1.279, 9.273], [1.491, 7.644, 10.288], [1.656, 4.394, 10.691], [6.398, 7.084, 8.804], [5.285, 8.227, 13.72], [5.247, 3.54, 10.978], [8.019, 5.373, 12.498], [0.331, 4.7, 9.85], [8.268, 0.062, 10.354], [4.717, 8.331, 16.307], [1.182, 3.198, 11.691], [3.985, 4.706, 6.173], [9.941, 1.898, 13.201], [2.802, 0.344, 11.451], [5.349, 4.508, 5.248], [6.988, 3.467, 7.081], [8.894, 2.417, 10.354], [4.104, 10.032, 11.99], [10.188, 5.199, 8.486], [9.614, 4.097, 7.448], [6.362, 8.892, 11.466], [8.946, 6.193, 8.771], [3.477, 3.138, 6.412], [2.094, 5.579, 11.687], [4.702, 2.614, 8.493], [5.631, 3.548, 12.568], [4.913, 8.657, 12.205], [4.124, 2.91, 9.983], [4.295, 1.884, 7.109], [10.47, 3.365, 12.775], [2.595, 9.152, 6.064], [4.532, 5.652, 7.424], [8.241, 4.316, 5.115], [0.747, 9.041, 7.982], [2.898, 3.958, 9.774], [2.235, 7.204, 11.694], [8.993, 0.723, 15.345], [7.089, 1.525, 19.786], [8.18, 1.117, 6.077], [0.695, 7.567, 5.705], [9.844, 1.242, 8.086], [0.072, 10.287, 5.883], [0.232, 5.026, 5.234], [1.886, 10.163, 10.276], [2.716, 5.594, 5.648], [6.854, 4.629, 5.93], [5.634, 1.477, 6.297], [7.288, 1.22, 8.488], [4.409, 3.538, 13.621], [9.772, 1.103, 6.435], [7.954, 9.24, 11.283], [5.046, 8.304, 6.876], [3.22, 8.6, 8.606], [7.593, 5.877, 11.009], [7.781, 6.792, 9.688], [6.85, 6.189, 6.44], [1.767, 8.875, 9.278], [0.929, 5.877, 7.663], [10.278, 2.436, 5.637], [5.777, 8.764, 15.172], [7.044, 1.832, 6.992], [7.051, 4.59, 19.553], [3.043, 3.129, 21.872], [2.154, 1.465, 17.048], [1.794, 6.62, 23.458], [5.897, 4.875, 23.882], [10.154, 5.289, 16.018], [2.668, 10.125, 19.65], [0.647, 4.871, 23.885], [1.794, 3.123, 23.458], [4.125, 10.334, 18.21], [8.292, 3.122, 21.873], [6.471, 6.968, 18.784], [9.225, 3.357, 17.911], [9.706, 8.371, 22.354], [7.044, 3.123, 23.459], [3.986, 6.585, 18.247], [3.04, 3.186, 19.83], [0.65, 8.371, 23.879], [4.456, 8.375, 22.354], [5.571, 10.124, 22.069], [4.215, 4.934, 20.262], [5.394, 5.094, 18.504], [4.527, 3.124, 18.387], [0.649, 1.373, 23.881], [8.291, 6.626, 21.872], [9.556, 1.334, 20.228], [1.084, 1.255, 15.369], [5.089, 8.391, 18.253], [3.09, 4.876, 23.831], [8.198, 6.473, 19.719], [0.32, 6.619, 22.069], [7.966, 3.697, 15.224], [1.539, 8.456, 19.78], [3.695, 1.987, 15.882], [8.347, 10.253, 19.712], [9.047, 8.349, 20.157], [0.322, 3.123, 22.068], [3.04, 10.122, 21.871], [1.669, 10.075, 17.71], [9.707, 4.871, 22.355], [1.725, 4.702, 19.562], [6.634, 9.817, 18.503], [5.502, 1.27, 18.62], [2.0, 1.597, 19.186], [8.341, 1.376, 23.83], [1.793, 10.121, 23.456], [7.682, 10.327, 16.435], [4.257, 1.364, 20.31], [0.045, 8.468, 15.439], [9.707, 1.374, 22.355], [5.898, 1.373, 23.884], [7.042, 6.624, 23.457], [8.465, 3.078, 19.709], [3.091, 8.373, 23.829], [2.564, 6.662, 19.656], [3.091, 1.375, 23.824], [9.156, 9.981, 17.904], [8.338, 4.874, 23.827], [4.456, 4.874, 22.355], [9.563, 4.88, 20.159], [8.342, 8.374, 23.831], [8.291, 10.125, 21.873], [0.223, 4.904, 18.019], [5.57, 3.124, 22.07], [3.041, 6.624, 21.872], [5.899, 8.376, 23.881], [6.704, 1.593, 17.0], [0.318, 10.122, 22.069], [7.248, 8.241, 15.784], [4.459, 1.373, 22.353], [7.045, 10.124, 23.46], [5.57, 6.625, 22.067], [8.674, 9.783, 12.638], [1.299, 6.628, 17.996], [0.187, 6.645, 14.394], [7.927, 5.778, 15.965], [9.094, 6.419, 17.977], [9.85, 2.873, 15.753], [6.076, 10.353, 15.14], [5.985, 4.796, 16.621], [6.492, 2.246, 13.008], [5.973, 2.91, 15.453], [0.281, 8.508, 17.686], [4.109, 8.46, 20.096], [0.74, 3.924, 14.086], [2.565, 2.422, 14.039], [1.215, 3.277, 17.126], [8.213, 1.484, 12.133], [1.944, 0.664, 12.784], [1.433, 7.716, 12.986], [8.657, 6.348, 13.641], [0.032, 10.275, 14.147]]}, "structure_after_r2SCAN": {"cell_angstrom": [10.5, 10.5, 29.0], "elements": "Si O Si O Si O Si Si O O O Si O Si O O O Si O O O O Si O Si O O O O Si O O O O O O Si Si Si Si Si O O O O O Si O O O O O O O O O Si O O O Si Si O O O Si O Si O O Si Si O O Hf Hf O O Hf O Hf O O O O Hf Hf O Hf O Hf O O Hf O O O O O Hf O Hf O O O O Hf O O O O Hf O O Hf O O Hf Hf O O Hf O Hf Hf O Hf O O O Hf O O O Hf O O O O O O Hf Hf O O O Lu Ho O Lu O O O Lu Lu O O Ho O Lu O O O Lu", "tags": "01010000111111011111110110011001001011101000011110000010000101001101001012122112212112211222111221112121111122121111221112221212122122122212122211111111111111111111", "positions_angstrom": [[3.743, 9.258, 7.213], [6.352, 4.906, 12.923], [0.996, 9.025, 6.371], [3.486, 1.609, 10.799], [5.669, 6.847, 7.379], [3.729, 0.395, 7.426], [1.188, 6.043, 6.052], [9.689, 3.949, 5.82], [8.511, 8.024, 10.39], [3.855, 7.462, 11.431], [8.995, 4.26, 12.233], [8.691, 1.258, 9.272], [1.462, 7.582, 10.231], [1.594, 4.275, 10.588], [6.398, 7.084, 8.804], [5.205, 8.038, 13.548], [4.997, 3.72, 10.868], [7.835, 5.398, 12.443], [0.235, 4.706, 9.881], [8.288, 0.004, 10.296], [4.382, 8.52, 16.039], [1.069, 3.156, 11.645], [3.985, 4.706, 6.173], [9.777, 1.968, 13.11], [2.733, 0.309, 11.451], [5.349, 4.508, 5.248], [6.988, 3.467, 7.081], [8.836, 2.386, 10.37], [3.985, 9.93, 11.976], [10.188, 5.199, 8.486], [9.614, 4.097, 7.448], [6.296, 8.936, 11.362], [8.946, 6.193, 8.771], [3.477, 3.138, 6.412], [2.264, 5.427, 11.461], [4.702, 2.614, 8.493], [5.402, 3.655, 12.436], [4.852, 8.582, 12.065], [3.998, 2.867, 9.922], [4.295, 1.884, 7.109], [10.302, 3.418, 12.653], [2.595, 9.152, 6.064], [4.532, 5.652, 7.424], [8.241, 4.316, 5.115], [0.747, 9.041, 7.982], [2.658, 3.698, 9.545], [2.27, 7.048, 11.567], [8.686, 0.842, 15.132], [6.661, 1.747, 19.459], [8.18, 1.117, 6.077], [0.695, 7.567, 5.705], [9.844, 1.242, 8.086], [0.072, 10.287, 5.883], [0.232, 5.026, 5.234], [1.834, 10.139, 10.26], [2.716, 5.594, 5.648], [6.854, 4.629, 5.93], [5.634, 1.477, 6.297], [7.288, 1.22, 8.488], [4.184, 3.614, 13.499], [9.772, 1.103, 6.435], [7.907, 9.224, 11.243], [5.046, 8.304, 6.876], [3.22, 8.6, 8.606], [7.436, 5.838, 10.936], [7.764, 6.771, 9.673], [6.85, 6.189, 6.44], [1.757, 8.844, 9.272], [0.929, 5.877, 7.663], [10.278, 2.436, 5.637], [5.547, 8.764, 14.952], [7.044, 1.832, 6.992], [6.649, 4.802, 19.301], [2.609, 3.325, 21.613], [1.848, 1.565, 16.92], [1.36, 6.817, 23.199], [5.463, 5.072, 23.623], [9.863, 5.354, 15.876], [2.21, 10.251, 19.448], [0.214, 5.068, 23.626], [1.361, 3.319, 23.199], [3.626, 10.539, 17.935], [7.858, 3.319, 21.613], [6.045, 7.188, 18.584], [8.852, 3.517, 17.697], [9.272, 8.567, 22.095], [6.61, 3.32, 23.2], [3.581, 6.773, 17.978], [2.633, 3.362, 19.569], [0.216, 8.568, 23.62], [4.023, 8.571, 22.095], [5.137, 10.321, 21.81], [3.81, 5.134, 20.003], [5.0, 5.303, 18.25], [4.126, 3.335, 18.122], [0.215, 1.57, 23.622], [7.857, 6.822, 21.613], [9.11, 1.521, 19.976], [0.803, 1.406, 15.244], [4.667, 8.584, 17.995], [2.656, 5.073, 23.571], [7.78, 6.672, 19.464], [-0.114, 6.816, 21.81], [7.707, 3.839, 15.058], [1.096, 8.578, 19.598], [3.393, 2.087, 15.748], [7.893, 10.453, 19.458], [8.638, 8.545, 19.894], [-0.112, 3.32, 21.809], [2.607, 10.319, 21.612], [1.175, 10.225, 17.57], [9.273, 5.068, 22.096], [1.318, 4.89, 19.432], [6.16, 10.014, 18.298], [5.053, 1.448, 18.32], [1.593, 1.729, 19.069], [7.907, 1.573, 23.571], [1.359, 10.318, 23.196], [7.31, 10.492, 16.166], [3.9, 1.579, 20.048], [-0.207, 8.528, 15.285], [9.273, 1.57, 22.095], [5.465, 1.57, 23.625], [6.609, 6.82, 23.198], [8.031, 3.265, 19.466], [2.657, 8.57, 23.57], [2.183, 6.823, 19.429], [2.657, 1.571, 23.564], [8.706, 10.132, 17.674], [7.904, 5.071, 23.568], [4.023, 5.071, 22.096], [9.153, 5.073, 19.906], [7.908, 8.57, 23.571], [7.857, 10.321, 21.614], [-0.136, 5.033, 17.892], [5.136, 3.32, 21.811], [2.608, 6.82, 21.613], [5.466, 8.572, 23.622], [6.29, 1.697, 16.69], [-0.116, 10.319, 21.809], [6.954, 8.283, 15.699], [4.025, 1.57, 22.094], [6.611, 10.32, 23.2], [5.136, 6.822, 21.808], [8.571, 9.786, 12.618], [0.917, 6.757, 17.794], [0.053, 6.668, 14.302], [7.672, 5.952, 15.776], [8.716, 6.623, 17.741], [9.588, 3.032, 15.6], [5.866, 10.333, 14.737], [5.702, 5.031, 16.403], [6.273, 2.348, 12.821], [5.698, 3.179, 15.256], [-0.179, 8.609, 17.55], [3.674, 8.648, 19.84], [0.553, 4.035, 13.952], [2.339, 2.486, 13.909], [0.932, 3.406, 17.071], [8.017, 1.47, 12.116], [1.837, 0.649, 12.753], [1.462, 7.44, 12.892], [8.466, 6.413, 13.548], [-0.184, 10.362, 14.081]]}, "notes_on_the_results": {"known_limit": "Where our DFT code holds a lanthanide's 4f shell in the core, it uses pslibrary's PAW files with an added f projector. That projector was set by agreement with VASP, so a repeat in VASP isn't wholly independent. "}, "run_times": ["melt and quench of 2 cells with the learned potential PET-MAD, 64 runs (164 atoms): 2,231 to 6,120 s each on 4 vCPUs (AMD EPYC, Intel Xeon).", "r²SCAN relaxation in our DFT code, 128 runs (164 atoms): 119 to 1,340 s each on 16 vCPUs (AMD EPYC, Intel Xeon).", "HSE06 single point in our DFT code, 4 runs (164 atoms): 562 to 1,025 s each on 16 vCPUs (AMD EPYC, Intel Xeon)."]}